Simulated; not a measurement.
{"material": "amorphous Al₉₅Zr₅ oxide", "nominal_atomic_percent": {"Al": 37.62, "O": 60.4, "Zr": 1.98}, "how_its_cells_were_made": "The learned potential PET-MAD-S 1.6 cooled 6 melts of about 101 atoms (starting temperature 3200 to 3300 K) at 70 to 73 K/ps, with its pressure corrected to DFT's, to 45% of their starting temperature, and then to 300 K in a few ps. VASP, in r²SCAN+rVV10 without spin, then relaxed each glass's atoms and volume at 0 K. Springs kept the hot anions from pairing. So fast a quench leaves more disorder than a real glass has, and the composition may really crystallise or unmix.", "cell": "Number 5 of 6. One cell's values scatter about the glass's.", "atoms_in_the_cell": {"Al": 38, "O": 61, "Zr": 2}, "structure": {"method": "A learned potential's quench, last relaxed in r²SCAN+rVV10 by our DFT code.", "cubic_cell_side_angstrom": 10.216, "positions_angstrom": {"Al": [[0.51, 1.93, 2.95], [0.87, 6.85, 8.13], [4.61, 2.75, 2.38], [2.16, 9.02, 6.94], [2.95, 0.6, 4.32], [3.2, 10.13, 1.7], [0.83, 1.37, 0.32], [6.14, 3.93, 4.5], [0.73, 8.79, 3.33], [8.31, 6.25, 7.48], [5.08, 1.81, 6.6], [6.1, 0.31, 1.08], [9.15, 3.47, 4.88], [3.27, 5.2, 3.15], [1.94, 4.2, 0.79], [4.43, 5.12, 9.5], [4.63, 7.71, 1.74], [5.57, 7.14, 7.11], [7.78, 2.3, 2.16], [8.84, 7.91, 4.81], [9.13, 9.74, 1.22], [0.97, 5.91, 5.65], [1.55, 7.31, 0.97], [7.94, 1.7, 6.55], [7.57, 6.17, 2.34], [6.6, 4.13, 7.43], [0.01, 5.87, 3.04], [6.79, 9.58, 6.09], [5.9, 7.06, 4.18], [6.36, 2.37, 9.61], [5.07, 9.82, 8.63], [1.13, 1.87, 6.2], [3.63, 7.63, 9.51], [2.61, 0.91, 8.64], [1.52, 3.9, 8.35], [3.07, 7.44, 4.93], [6.86, 7.57, 9.94], [3.43, 3.62, 5.52]], "O": [[9.76, 0.25, 9.83], [4.9, 9.56, 1.89], [9.03, 5.04, 1.96], [3.6, 1.36, 2.8], [6.67, 5.48, 3.82], [2.48, 0.61, 0.22], [2.15, 3.22, 6.73], [6.43, 1.02, 5.68], [3.78, 1.75, 5.41], [8.25, 10.13, 7.01], [1.55, 5.72, 1.93], [7.09, 8.22, 5.04], [3.45, 4.05, 1.79], [7.54, 3.46, 5.56], [3.02, 9.24, 5.34], [3.01, 8.32, 1.02], [4.43, 6.48, 8.29], [1.17, 7.15, 4.08], [2.21, 9.64, 3.09], [5.53, 9.02, 7.12], [9.38, 6.86, 6.15], [7.26, 6.06, 0.52], [0.14, 0.58, 1.94], [3.27, 9.16, 8.46], [9.74, 9.34, 4.42], [5.39, 2.0, 0.91], [1.93, 6.92, 9.53], [8.25, 4.57, 8.15], [0.51, 4.47, 9.87], [3.88, 6.91, 3.26], [7.87, 2.92, 0.44], [7.27, 7.62, 8.2], [10.2, 4.81, 4.53], [8.84, 6.99, 3.33], [9.45, 6.78, 8.89], [6.38, 0.47, 9.53], [0.23, 8.26, 1.64], [6.88, 2.33, 7.81], [5.74, 4.04, 9.1], [6.68, 5.79, 6.72], [4.36, 6.32, 0.58], [5.13, 3.63, 6.33], [6.38, 2.86, 3.06], [1.3, 2.18, 8.96], [4.4, 3.94, 3.96], [2.55, 5.16, 4.87], [4.33, 1.24, 8.12], [5.3, 8.42, 9.84], [1.1, 2.77, 1.51], [6.27, 7.48, 2.46], [8.09, 8.67, 0.27], [1.39, 1.67, 4.45], [7.69, 0.53, 1.86], [2.06, 7.23, 6.5], [1.76, 0.53, 7.09], [0.84, 5.24, 7.34], [9.11, 2.57, 3.35], [2.92, 4.26, 9.44], [4.75, 7.07, 5.52], [9.62, 2.29, 6.18], [0.62, 8.63, 7.88]], "Zr": [[8.79, 4.73, 10.11], [9.04, 9.04, 8.58]]}}, "density": {"method": "The volume that VASP's r²SCAN+rVV10 gave after the learned potential's quench.", "known_error": "It was 4% from the measured density (root mean square) in 45 oxide glasses and dense films.", "g_per_cm3": 3.4}, "thermal_conductivity": {"method": "Calculated by the harmonic theory of Allen and Feldman, in r²SCAN+rVV10 without spin, by our plane-wave PAW DFT code. That relaxed the cell's atoms again at its volume, to 0.003 eV/Å, and found its force constants by perturbation theory, at 500 eV and Γ. They were interpolated to 4×4×4 wavevectors, with the long-ranged forces of the Born charges. A mode's diffusivity sums its couplings to the others by the heat flux, and we gave that sum's delta function a Gaussian's standard deviation of 1.5 meV, which is four spacings of the lower half of the modes. The modes have Bose–Einstein statistics, and the structure is frozen at every temperature. Anharmonicity, the long free paths of sound waves, any electrons' heat and a film's interfaces are left out.", "known_error": "It usually reads low, and it failed its check on films. For about 55 bulk oxide glasses at room temperature, it gave a median 0.8 of the measured value, and 0.65 to 1.1 for eight in ten. About a quarter of those were measured as diffusivities, which we multiplied by our own heat capacities. For 19 oxide and nitride films the median was 0.8 too, but that range was 0.5 to 1.6, and it predicted the changes between one laboratory's films no better than assuming none. In–Zn and In–Ga–Zn oxides read 0.45 to 0.75, and no oxide of Hf or Zr could be checked. Other temperatures are nearly unchecked, and the cold values can be much lower still, as Si₃N₄'s was at 100 K.", "cautions": ["Some of these results are doubtful; see the notes after them."], "at_300_k_w_per_m_k": 1.54, "along_x_y_and_z_at_300_k_w_per_m_k": [1.54, 1.55, 1.53], "by_temperature_w_per_m_k": {"100 K": 0.545, "150 K": 0.895, "200 K": 1.18, "250 K": 1.39, "300 K": 1.54, "400 K": 1.74, "500 K": 1.86, "600 K": 1.93}, "notes_on_the_results": {"cautions": ["In this cell, halving or doubling the Gaussian changes the value at 100 K by 12%."]}}, "dielectric_response": {"method": "Perturbation theory in r²SCAN+rVV10 by our DFT code, on a shifted 2×2×2 mesh, with the ions' part from the harmonic modes at Γ. One soft mode can dominate that part in a cell.", "known_error": "These weren't themselves checked against measurements. In 356 oxide cells both constants were a median 2% above those of a method in VASP, whose static constant erred by about 25% against measured oxides. That one was 1.6 to 1.8 times too high for five of nine films with much La or Zr, and only 0.4 to 0.6 of the four highest measured constants, those of Nb₂O₅, SrTa₂O₆, LaLuO₃ and a bismuth borate.", "electronic_dielectric_constant": 2.95, "static_dielectric_constant": 9.45, "mean_born_charges_e": {"Al": 2.82, "O": -1.9, "Zr": 4.45}}, "run_times": ["r²SCAN+rVV10 relaxation, perturbation theory with a field and Allen–Feldman sums in our DFT code (101 atoms): 314 s on 16 vCPUs (AMD EPYC)."]}